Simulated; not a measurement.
{"formula": "KHgI3·H2O", "space_group": "Pna2_1", "property": "electric field gradients and quadrupole couplings", "method": {"name": "r²SCAN+rVV10", "program": "dft", "known_error": "These runs use's own PAW data, which differ from the ground state's."}, "notes": ["The gradients are for atoms at rest. Vzz is the tensor's principal value of largest size. A coupling is the size of eQVzz/h, for the isotope's tabulated quadrupole moment Q (Stone, IAEA, INDC(NDS)-0833, 2021). A site's number counts its element's sites in the structure's order.", "Spin–orbit coupling is left out, which can move the gradients at and beside Hg and I. In our tests it moved some heavy elements' by next to nothing, and Bi's in Bi₂Se₃ by over half.", "We haven't compared a gradient at Hg with measurement, so the known error doesn't cover it.", "Our tests had no ²H. Where water or a CH₃, NH₃ or NH₄ group turns, a measured coupling is an average, and can be far smaller.", "The remaining notes are on the crystal's structure and ground state.", "The gap in r²SCAN+rVV10 is typically 20 to 30% too narrow, by our tests.", "With spin–orbit coupling a gap in r²SCAN+rVV10 is usually too narrow, so it needn't be nearer the real one than the gap without."], "caution": "Some of these results are doubtful; see the notes after them.", "structure": {"cell": {"a": 8.589, "b": 9.114, "c": 11.512}, "sites": [["K", "4a", 0.0432, 0.1683, 0], ["Hg", "4a", 0.2409, 0.693, 0.1508], ["O", "4a", 0.1488, 0.5906, 0.5142], ["H", "4a", 0.1334, 0.5498, 0.5913], ["H", "4a", 0.1179, 0.5118, 0.4625], ["I", "4a", 0.0044, 0.7763, 0.9886], ["I", "4a", 0.2284, 0.4256, 0.8044], ["I", "4a", 0.2389, 0.4031, 0.2121]], "relaxed_in": "r²SCAN+rVV10", "starting_structure": "a calculated one from the Materials Project"}, "values": {"sites": {"K": {"Vzz_1e21_V_per_m2": -2.26, "asymmetry": 0.71, "isotope": "39K", "quadrupole_coupling_size_MHz": 3.3, "highest_NQR_line_MHz": 1.78}, "Hg": {"Vzz_1e21_V_per_m2": -17.1, "asymmetry": 0.87, "Vzz_axis": "at 20° to its shortest bond (to I)", "isotope": "201Hg", "quadrupole_coupling_size_MHz": 160, "highest_NQR_line_MHz": 89.3}, "O": {"Vzz_1e21_V_per_m2": -14.9, "asymmetry": 0.81, "isotope": "17O", "quadrupole_coupling_size_MHz": 9.25, "highest_NQR_line_MHz": 2.52}, "H1": {"Vzz_1e21_V_per_m2": 3.89, "asymmetry": 0.12, "isotope": "2H", "quadrupole_coupling_size_MHz": 0.269, "highest_NQR_line_MHz": 0.21}, "H2": {"Vzz_1e21_V_per_m2": 3.93, "asymmetry": 0.12, "isotope": "2H", "quadrupole_coupling_size_MHz": 0.271, "highest_NQR_line_MHz": 0.212}, "I1": {"Vzz_1e21_V_per_m2": -32.0, "asymmetry": 0.61, "isotope": "127I", "quadrupole_coupling_size_MHz": 532, "highest_NQR_line_MHz": 150}, "I2": {"Vzz_1e21_V_per_m2": 49.4, "asymmetry": 0.12, "isotope": "127I", "quadrupole_coupling_size_MHz": 822, "highest_NQR_line_MHz": 246}, "I3": {"Vzz_1e21_V_per_m2": 56.7, "asymmetry": 0.06, "isotope": "127I", "quadrupole_coupling_size_MHz": 943, "highest_NQR_line_MHz": 283}}}, "ground_state": {"method": "r²SCAN+rVV10", "program": "dft", "energy_above_hull_meV_per_atom": 0, "magnetic_order": "none"}, "notes_on_the_results": {"notes": ["Where the asymmetry is near 1, Vzz's sign and axis say little.", "The remaining notes are on the crystal's structure and ground state.", "The ground state's band edges weren't searched for again with spin–orbit coupling, so its gap with that may be too wide."]}, "run_times": {"this_property": ["r²SCAN+rVV10 single point with electric field gradients (32 atoms, 54 k-points): 82 s on 4 vCPUs (Intel Xeon)."]}}